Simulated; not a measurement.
{"formula": "CaPt4In6", "space_group": "I-42m", "property": "electric field gradients and quadrupole couplings", "method": {"name": "r²SCAN", "program": "dft", "known_error": "These runs use's own PAW data, which differ from the ground state's."}, "notes": ["The gradients are for atoms at rest. Vzz is the tensor's principal value of largest size. A coupling is the size of eQVzz/h, for the isotope's tabulated quadrupole moment Q (Stone, IAEA, INDC(NDS)-0833, 2021). A site's number counts its element's sites in the structure's order.", "Spin–orbit coupling is left out, which can move the gradients at and beside Pt and In. In our tests it moved some heavy elements' by next to nothing, and Bi's in Bi₂Se₃ by over half.", "At Ca, In1 and In2, a coarser mesh of k-points may change the gradient by up to a quarter, or by 0.04 × 10²¹ V/m² where it is small.", "We haven't compared a gradient at Pt with measurement, so the known error doesn't cover it."], "caution": "Some of these results are doubtful; see the notes after them.", "values": {"sites": {"Ca": {"Vzz_1e21_V_per_m2": 2.98, "asymmetry": 0.0, "isotope": "43Ca", "quadrupole_coupling_size_MHz": 2.94, "highest_NQR_line_MHz": 0.63}, "Pt": {"Vzz_1e21_V_per_m2": 12.9, "asymmetry": 0.6, "Vzz_axis": "at 88° to its shortest bond (to In)"}, "In1": {"Vzz_1e21_V_per_m2": -26.6, "asymmetry": 0.74, "isotope": "115In", "quadrupole_coupling_size_MHz": 496, "highest_NQR_line_MHz": 78.9}, "In2": {"Vzz_1e21_V_per_m2": -24.8, "asymmetry": 0.07, "isotope": "115In", "quadrupole_coupling_size_MHz": 463, "highest_NQR_line_MHz": 77.2}}}, "structure": {"cell": {"a": 7.002, "c": 9.967}, "sites": [["Ca", "2a", 0, 0, 0], ["Pt", "8i", 0.1795, 0.1795, 0.4251], ["In", "4c", 0, 0.5, 0], ["In", "8i", 0.1704, 0.1704, 0.7068]], "relaxed_in": "r²SCAN", "starting_structure": "a calculated one from the Alexandria database"}, "ground_state": {"method": "r²SCAN", "program": "dft", "energy_above_hull_meV_per_atom": 25, "magnetic_order": "none"}, "notes_on_the_results": {"notes": ["At Pt, a coarser mesh of k-points changes the gradient by 5%.", "By Löwdin's projections in the DFT code, Pt's d orbitals hold 9.08 electrons, and dxy + dx²−y² − (dxz + dyz)/2 − dz² is −0.05, with z along the axis of Vzz. These counts move charge from anions to cations, so they compare only between sites with like neighbours, and to about 0.03 electron. A positive imbalance makes Vzz more positive, but uneven p orbitals, which aren't counted, often outweigh it.", "The gradient at Pt is what is left of large parts that cancel."]}, "run_times": {"this_property": ["r²SCAN single point with electric field gradients (11 atoms, 9×9×9 k-mesh): 61 s on 4 vCPUs (Intel Xeon).", "r²SCAN single point with electric field gradients on a coarser k-mesh as a check (11 atoms, 7×7×7 k-mesh): 46 s on 4 vCPUs (Intel Xeon).", "r²SCAN single point (11 atoms, 7×7×7 k-mesh): 45 s on 4 vCPUs (AMD EPYC).", "Together these used 10 vCPU-minutes."]}}